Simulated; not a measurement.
{"fragment": "CH2CHCHC", "formula": "C4H4", "face": "η₂-CuAl(001)", "about": "Part of a network of reactions for the thermal atomic layer deposition of CuAl on itself. The slab was cut from the crystal at rev-vdW-DF2's lattice (a = 12.064, b = 4.085, c = 6.914 Å), and is 11.3 Å thick, with its lowest 70% of atoms held and Al and Cu outermost. That cell is monoclinic, with β = 124.9°. In rev-vdW-DF2 it had the lowest surface energy of 43 endings of 6 low-index faces that aren't polar, each in its smallest cell, at chemical potentials midway between those of the film's equilibria with its two neighbouring solids. In rev-vdW-DF2's tests of this slab with Cl, CO and an adatom, a finer k-mesh than the energies' moved an energy of adsorption by up to 0.02 eV (1.6%), a wider cell (where the site was the same) by 0.01 eV (1.1%), and more held layers by 0.05 eV (3.6%), where the percentages are of those energies' mean size. The film is taken to be this form of the crystal, though it may grow in another, or be amorphous.", "method": "Plane-wave PAW DFT. rev-vdW-DF2 made the structures and vibrations, from starts that learned potentials proposed, and r²SCAN+rVV10, optB88-vdW and RPBE are single points on those structures. optB88-vdW is close kin to rev-vdW-DF2, so their agreement shows little, and RPBE has no dispersion, so it binds large fragments too weakly. A star marks what is adsorbed. Each fragment is alone in its cell on a clean face, where a film that grows is crowded and rough. Energies are electronic, with no zero-point energy unless they say so. The slab is Al60Cu55, with its lowest 80 atoms held, in a cell of 1.23 nm² by 27.5 Å, with a dipole correction. Its k-mesh is 2×2 shifted for structures and 3×3 shifted for energies, which are extrapolated from a Gaussian smearing of 0.2 eV. Each energy had a search for lower electronic states. rev-vdW-DF2's also tested for a magnet, and the other methods have spin only where it found one. Free molecules and solids were relaxed in rev-vdW-DF2 too, in cells and meshes of their own, and each method has one cutoff for them and the slab. Atoms count as bonded within 1.22 times the sum of their covalent radii plus 0.1 Å, and hollows of different stacking aren't told apart. Wavenumbers are with the slab held still, so by the reduced mass the stretch of a bond to one of its atoms is too low, by up to about half where that atom is much the lighter.", "search": "The learned potential PET-MAD relaxed 112 starts, which were made by docking it at random sites. It then tried 64 changes to the lowest. Another learned potential relaxed 144 more starts. DFT relaxed 2 of the proposed structures.", "known_errors": ["Against 9 binding energies of H, O and small molecules on Ru, Rh and Ir, derived from measurements, the mean absolute error was 0.33 eV (29% of the mean size) in rev-vdW-DF2, 0.49 (43%) in r²SCAN+rVV10, 0.33 (29%) in optB88-vdW and 0.29 (25%) in RPBE. In rev-vdW-DF2, all of them were too strong. RPBE's error is mostly that of NH₃ and two alkanes, which it binds too weakly or not at all. In rev-vdW-DF2, 7 differences between them of over 0.2 eV (0.61 on average) were 25% off, and 100% had the right sign. So rev-vdW-DF2 missed our pass mark (0.2 eV and 25%, with differences under 50% off and 85% right in sign). Trends between faces are barely tested. No measured case had a halogen, a precursor or a large ligand, or was on Mo or a compound.", "A random 75 early fragments were searched again, about three times as hard and from another seed. In rev-vdW-DF2 that found a state over 0.1 eV lower (3% of a mean formation energy) in 6 of them, by at most 0.8 eV. The larger ones among them had had about 50 to 65 starts on PET-MAD, where later ones have 112."], "first_starts_that_became_something_else_on_PET-MAD": {"cyclo[CCH2CHCH]*": 1, "cyclo[CCH(CH2)CH]*": 1}, "formation_energy_eV": {"reaction": "4 CH4(g) → CH2CHCHC* + 6 H2(g)", "rev-vdW-DF2": 4.6, "r²SCAN+rVV10": 5.17, "optB88-vdW": 4.43, "RPBE": 5.63, "range": "1.20 eV, 24% of their mean size (0.74 eV without RPBE)", "signs": "agree"}, "in_rev-vdW-DF2": {"bonded": "C to 2 Al and 2 Cu; C to 1 Al", "bonds_to_the_slab_Å": {"C1–Al(s)": [1.93, 2.04], "C1–Cu(s)": [2.14, 2.14], "C6–Al(s)": [2.0]}, "own_bonds_Å": {"C1–C2": 1.48, "C2–H3": 1.1, "C2–C4": 1.36, "C4–H5": 1.1, "C4–C6": 1.5, "C6–H7": 1.11, "C6–H8": 1.11}, "bader_charge_e": -2.24, "bader_charges_e": {"C1": -1.54, "C2": -0.03, "H3": 0.0, "C4": -0.04, "H5": 0.01, "C6": -0.62, "H7": -0.01, "H8": -0.01}, "work_function_eV": {"clean": 4.09, "with_it": 4.2}, "d_band_centre_of_the_bonded_atoms_when_clean_eV": -3.45, "largest_move_of_a_slab_atom_Å": 0.63, "poses_and_their_eV_above_it_on_the_structures_mesh": [["C to 2 Al and 2 Cu; C to 1 Al", 0.0], ["C to 2 Al and 2 Cu; C to 1 Al (×2)", 0.2]], "structure_Å": "C1 0.00 0.00 1.00; C2 0.06 0.10 2.48; H3 -0.41 -0.69 3.08; C4 0.67 1.13 3.11; H5 0.68 1.15 4.21; C6 1.33 2.23 2.33; H7 2.40 2.31 2.58; H8 0.90 3.22 2.59; Al(s) -0.83 -1.40 -0.03; Cu(s) -1.56 1.07 0.00; Cu(s) 1.68 -0.85 0.00; Al(s) 1.00 1.69 0.44"}, "run_times": ["a search for a fragment's poses with the learned potential PET-MAD (123 atoms): 981 s on 16 vCPUs (AMD EPYC).", "relaxations with a learned potential, and not DFT (123 atoms): 23 s on one shared H100.", "rev-vdW-DF2 relaxation of a slab, 3 runs (115 to 123 atoms): 109 to 398 s each on 16 vCPUs (AMD EPYC, Intel Xeon).", "rev-vdW-DF2 single point on a slab, with a search for lower electronic states, 3 runs (115 to 123 atoms): 61 to 696 s each on 16 vCPUs (Intel Xeon).", "r²SCAN+rVV10 single point on a slab, with a search for lower electronic states, 2 runs (115 to 123 atoms): 171 to 341 s each on 16 vCPUs (AMD EPYC).", "optB88-vdW single point on a slab, with a search for lower electronic states, 2 runs (115 to 123 atoms): 227 to 266 s each on 16 vCPUs (Intel Xeon).", "RPBE single point on a slab, with a search for lower electronic states, 2 runs (115 to 123 atoms): 43 to 93 s each on 16 vCPUs (AMD EPYC, Intel Xeon).", "rev-vdW-DF2 force constants of an adsorbate by finite differences in the DFT code, 2 runs (123 atoms): 1,630 to 1,983 s each on 16 vCPUs (Intel Xeon)."]}